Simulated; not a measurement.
{"step": "CH2CCHCCH* + O* → CHCCHCCH* + OH*", "face": "Mo(110)", "about": "Part of a network of reactions for the thermal atomic layer deposition of Mo on itself. The slab was cut from the crystal at rev-vdW-DF2's lattice (a = 3.149 Å), and is 6.7 Å thick, with its lowest 50% of atoms held. In rev-vdW-DF2's tests of this slab with Cl, CO and an adatom, a finer k-mesh than the energies' moved an energy of adsorption by up to 0.03 eV (1.5%), a wider cell (where the site was the same) by 0.02 eV (0.8%), and more held layers by 0.02 eV (0.9%), where the percentages are of those energies' mean size. ", "method": "Plane-wave PAW DFT in our DFT code. rev-vdW-DF2 made the structures and vibrations, from starts that learned potentials proposed, and r²SCAN+rVV10, optB88-vdW and RPBE are single points on those structures. optB88-vdW is close kin to rev-vdW-DF2, so their agreement shows little, and RPBE has no dispersion, so it binds large fragments too weakly. A star marks what is adsorbed. Each fragment is alone in its cell on a clean face, where a film that grows is crowded and rough. Energies are electronic, with no zero-point energy unless they say so. The slab is Mo64, with its lowest 32 atoms held, in a cell of 1.12 nm² by 22.5 Å, with a dipole correction. Its k-mesh is 2×2 shifted for structures and 3×3 for energies, which are extrapolated from a Gaussian smearing of 0.2 eV. Each energy had a search for lower electronic states. rev-vdW-DF2's also tested for a magnet, and the other methods have spin only where it found one. Wavenumbers are with the slab held still, so by the reduced mass the stretch of a bond to one of its atoms is too low, by up to about half where that atom is much the lighter. Reactants and products are each at their lowest found, and apart, from runs that aren't among those timed here. Atoms count as bonded within 1.22 times the sum of their covalent radii plus 0.1 Å, and hollows of different stacking aren't told apart.", "search": "The learned potential PET-MAD began 18 scans and 40 guesses with the bonds half made, and refined the lowest, which it also tried at 24 other places. Another learned potential climbed from 32 copies of the lowest tops. DFT tried 2 of the lowest paths, and a lower one may exist. Moves between sites and conformers are taken to be faster than the step. One calculator jumped between all these structures, which is the likely cause of any warning on its trajectory's energy.", "known_errors": ["Against 15 barriers of small molecules on Ru, Rh, Ir and NiAl, derived from measurements (three are those of functionals that match molecular beams, one of them RPBE), the mean absolute error was 0.41 eV (46% of the mean size) in rev-vdW-DF2, 0.50 (55%) in r²SCAN+rVV10, 0.35 (39%) in optB88-vdW and 0.16 (18%) in RPBE. On average rev-vdW-DF2 put the 7 from the gas 0.56 eV (77%) too low, the 5 splittings on the surface 0.29 eV (31%) too low and the 3 recombinations 0.28 eV (22%) too high. In rev-vdW-DF2, 29 differences between them of over 0.2 eV (0.87 on average) were 58% off, and 86% had the right sign. So rev-vdW-DF2 missed our pass mark (0.2 eV and 25%, with differences under 50% off and 85% right in sign). RPBE met it. Trends between faces are barely tested. No measured case had a halogen, a precursor or a large ligand, or was on Mo or a silicide.", "A random 162 steps were searched again on PET-MAD alone, about three times as hard and from another seed. In rev-vdW-DF2 its top was over 0.1 eV lower (about 14% of a typical barrier) in 24, and that much higher in 11. Only 10 of the lower ones were converged saddles that lead to the products, and those were at most 0.5 eV lower.", "As a test of the program alone, VASP made r²SCAN+rVV10 single points on the same structures for 1099 steps of smaller fragments without spin. Its barriers differed from our DFT code's by a mean 0.004 eV (0.6% of their mean size), and by at most 0.03."], "outcome": "The top is a saddle that was converged on DFT's forces, with a negative curvature along its mode. DFT relaxations from its two sides gave the structures before and after it. Those could stop at 0.05 eV/Å, so either may be a shelf and no true minimum.", "top_above_the_reactants_eV": {"rev-vdW-DF2": 1.29, "r²SCAN+rVV10": 1.27, "optB88-vdW": 1.39, "RPBE": 1.41, "range": "0.14 eV, 10% of their mean size (0.12 eV without RPBE)"}, "reaction_energy_eV": {"rev-vdW-DF2": 0.43, "r²SCAN+rVV10": 0.42, "optB88-vdW": 0.46, "RPBE": 0.44, "range": "0.04 eV, 9% of their mean size (0.04 eV without RPBE)", "signs": "agree"}, "rates": {"about": "By transition-state theory, at kT/h over the highest in free energy of the top and the two sides, with no tunnelling, diffusion or count of equivalent paths. Where two fragments meet, a constant is per site, and is to be multiplied by both coverages. The adsorbate's atoms vibrate harmonically on a rigid slab, with imaginary modes and those under 50 cm⁻¹ raised to that, which understates the entropy of what is loosely bound.", "°C": [200, 300, 400], "forward": {"rev-vdW-DF2_zero_point_change_to_the_top_eV": -0.15, "rev-vdW-DF2_prefactor_over_the_top_at_300_°C_per_s": "8.8e+12", "log10_rate_constant_per_s": {"rev-vdW-DF2": [0.7, 2.9, 4.4], "r²SCAN+rVV10": [0.9, 3.0, 4.6], "optB88-vdW": [-0.4, 2.0, 3.7], "RPBE": [-0.6, 1.8, 3.5], "range": [1.5, 1.2, 1.1], "range_without_RPBE": [1.3, 1.0, 0.9]}}, "backward": {"rev-vdW-DF2_zero_point_change_to_the_top_eV": -0.16, "rev-vdW-DF2_prefactor_over_the_top_at_300_°C_per_s": "4.2e+12", "log10_rate_constant_per_s": {"rev-vdW-DF2": [5.1, 6.4, 7.4], "r²SCAN+rVV10": [5.2, 6.5, 7.4], "optB88-vdW": [4.4, 5.8, 6.9], "RPBE": [3.9, 5.5, 6.5], "range": [1.3, 1.0, 0.9], "range_without_RPBE": [0.8, 0.7, 0.5]}}}, "in_rev-vdW-DF2": {"apart": {"CH2CCHCCH*": "C to 3 Mo (×3); C to 1 Mo; C to 2 Mo; H to 1 Mo", "O*": "O to 3 Mo", "CHCCHCCH*": "C to 3 Mo (×4); C to 1 Mo", "OH*": "O to 3 Mo"}, "along_the_path": {"before": {"eV_against_the_top_on_the_structures_mesh": -1.11, "parting_C7–H8_Å": 1.14, "forming_H8–O10_Å": 2.36, "bonded": "C to 3 Mo (×4); C to 2 Mo; H to 1 Mo; O to 3 Mo"}, "top": {"eV_against_the_top_on_the_structures_mesh": 0.0, "parting_C7–H8_Å": 1.52, "forming_H8–O10_Å": 1.23, "bonded": "C to 3 Mo (×4); C to 2 Mo; H to 1 Mo; O to 3 Mo"}, "after": {"eV_against_the_top_on_the_structures_mesh": -0.68, "parting_C7–H8_Å": 2.96, "forming_H8–O10_Å": 0.97, "bonded": "C to 3 Mo (×4); C to 2 Mo; O to 3 Mo"}}, "at_the_top": {"bonds_to_the_slab_Å": {"C1–Mo(s)": [2.18, 2.23, 2.42], "C3–Mo(s)": [2.17, 2.23, 2.27], "C4–Mo(s)": [2.49, 2.6], "C6–Mo(s)": [2.17, 2.23, 2.25], "C7–Mo(s)": [2.32, 2.32, 2.35], "H8–Mo(s)": [2.12], "O10–Mo(s)": [2.1, 2.15, 2.19]}, "own_bonds_Å": {"C1–C3": 1.44, "C3–C4": 1.47, "C4–C6": 1.45, "C6–C7": 1.47, "H8–O10": 1.23}, "bader_charge_e": -3.08, "bader_charges_e": {"C1": -0.6, "C3": -0.59, "C4": -0.12, "C6": -0.59, "C7": -0.66, "O10": -1.14}, "work_function_eV": {"clean": 4.84, "with_it": 4.44}, "d_band_centre_of_the_bonded_atoms_when_clean_eV": -0.21, "largest_move_of_a_slab_atom_Å": 0.25, "wavenumbers_cm-1": "1447i 216 246 292 310 327 338 373 396 422 430 456 483 509 543 684 696 725 823 880 987 1030 1108 1147 1202 1251 1274 2932 2977 2999", "structure_Å": "C1 0.00 0.00 1.60; H2 -0.07 -0.48 2.58; C3 -0.06 1.43 1.44; C4 -0.93 2.47 2.03; H5 -1.50 2.25 2.94; C6 -0.84 3.83 1.53; C7 -1.88 4.84 1.75; H8 -2.01 6.36 1.68; H9 -2.33 4.83 2.76; O10 -2.66 7.37 1.39; Mo(s) -4.07 8.41 0.14; Mo(s) -1.45 0.59 0.01; Mo(s) 1.48 0.54 0.10; Mo(s) 0.59 3.07 0.00; Mo(s) -2.38 3.20 0.14; Mo(s) -0.33 5.54 0.17; Mo(s) -3.25 5.71 0.09; Mo(s) -1.24 8.16 0.06"}}, "run_times": ["a search for a fragment's poses with the learned potential PET-MAD (73 atoms): 293 s on 16 vCPUs (AMD EPYC).", "a search for a step's saddles with the learned potential PET-MAD (74 atoms): 1,189 s on 16 vCPUs (AMD EPYC).", "rev-vdW-DF2 search for a saddle and its ends in our DFT code, with the learned potential PET-MAD choosing the steps (74 atoms): 1,126 s on 16 vCPUs (AMD EPYC).", "rev-vdW-DF2 relaxation of a slab in our DFT code (64 atoms): 29 s on 16 vCPUs (AMD EPYC).", "rev-vdW-DF2 single point on a slab in our DFT code, with a search for lower electronic states, 3 runs (64 to 74 atoms): 19 to 304 s each on 16 vCPUs (AMD EPYC).", "r²SCAN+rVV10 single point on a slab in our DFT code, with a search for lower electronic states, 2 runs (64 to 74 atoms): 123 to 128 s each on 16 vCPUs (AMD EPYC).", "optB88-vdW single point on a slab in our DFT code, with a search for lower electronic states, 2 runs (64 to 74 atoms): 37 to 82 s each on 16 vCPUs (AMD EPYC).", "RPBE single point on a slab in our DFT code, with a search for lower electronic states, 2 runs (64 to 74 atoms): 32 to 38 s each on 16 vCPUs (AMD EPYC).", "searches for saddles and their ends with a learned potential, and not DFT (74 atoms): 11 s on one shared H100.", "rev-vdW-DF2 force constants of an adsorbate by finite differences in our DFT code, 2 runs (74 atoms): 631 to 1,194 s each on 16 vCPUs (Intel Xeon)."]}